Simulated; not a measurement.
{"step": "CH3NC(CH3)NCH2* → CH3CNCH3* + CH2N*", "face": "Al₃Sc(111)", "about": "Part of a network of reactions for the thermal atomic layer deposition of Al3Sc on itself. The slab was cut from the crystal at rev-vdW-DF2's lattice (a = 4.094 Å), and is 7.3 Å thick, with its lowest 50% of atoms held and Al and Sc outermost. In rev-vdW-DF2 it had the lowest surface energy of 9 endings of 5 low-index faces that aren't polar, each in its smallest cell, at chemical potentials midway between those of the film's equilibria with its two neighbouring solids. In rev-vdW-DF2's tests of this slab with Cl, CO and an adatom, a finer k-mesh than the energies' moved an energy of adsorption by up to 0.03 eV (2.3%), a wider cell (where the site was the same) by 0.04 eV (2.8%), and more held layers by 0.11 eV (7.6%), where the percentages are of those energies' mean size.", "method": "Plane-wave PAW DFT in our DFT code. rev-vdW-DF2 made the structures and vibrations, from starts that learned potentials proposed, and r²SCAN+rVV10, optB88-vdW and RPBE are single points on those structures. optB88-vdW is close kin to rev-vdW-DF2, so their agreement shows little, and RPBE has no dispersion, so it binds large fragments too weakly. A star marks what is adsorbed. Each fragment is alone in its cell on a clean face, where a film that grows is crowded and rough. Energies are electronic, with no zero-point energy unless they say so. The slab is Al48Sc16, with its lowest 32 atoms held, in a cell of 1.16 nm² by 25 Å, with a dipole correction. Its k-mesh is 2×2 shifted for structures and 3×3 shifted for energies, which are extrapolated from a Gaussian smearing of 0.2 eV. Each energy had a search for lower electronic states. rev-vdW-DF2's also tested for a magnet, and the other methods have spin only where it found one. Wavenumbers are with the slab held still, so by the reduced mass the stretch of a bond to one of its atoms is too low, by up to about half where that atom is much the lighter. Reactants and products are each at their lowest found, and apart, from runs that aren't among those timed here. Free molecules and solids were relaxed in rev-vdW-DF2 too, in cells and meshes of their own, and each method has one cutoff for them and the slab. Atoms count as bonded within 1.22 times the sum of their covalent radii plus 0.1 Å, and hollows of different stacking aren't told apart.", "search": "The learned potential PET-MAD began 18 scans and 40 guesses with the bonds half made, and refined the lowest, which it also tried at 24 other places. Another learned potential climbed from 32 copies of the lowest tops. DFT tried 4 of the lowest paths, and a lower one may exist. Moves between sites and conformers are taken to be faster than the step. One calculator jumped between all these structures, which is the likely cause of any warning on its trajectory's energy.", "known_errors": ["Against 15 barriers of small molecules on Ru, Rh, Ir and NiAl, derived from measurements (three are those of functionals that match molecular beams, one of them RPBE), the mean absolute error was 0.41 eV (46% of the mean size) in rev-vdW-DF2, 0.50 (55%) in r²SCAN+rVV10, 0.35 (39%) in optB88-vdW and 0.16 (18%) in RPBE. On average rev-vdW-DF2 put the 7 from the gas 0.56 eV (77%) too low, the 5 splittings on the surface 0.29 eV (31%) too low and the 3 recombinations 0.28 eV (22%) too high. In rev-vdW-DF2, 29 differences between them of over 0.2 eV (0.87 on average) were 58% off, and 86% had the right sign. So rev-vdW-DF2 missed our pass mark (0.2 eV and 25%, with differences under 50% off and 85% right in sign). RPBE met it. Trends between faces are barely tested. No measured case had a halogen, a precursor or a large ligand, or was on Mo or a silicide.", "A random 162 steps were searched again on PET-MAD alone, about three times as hard and from another seed. In rev-vdW-DF2 its top was over 0.1 eV lower (about 14% of a typical barrier) in 24, and that much higher in 11. Only 10 of the lower ones were converged saddles that lead to the products, and those were at most 0.5 eV lower.", "As a test of the program alone, VASP made r²SCAN+rVV10 single points on the same structures for 1099 steps of smaller fragments without spin. Its barriers differed from our DFT code's by a mean 0.004 eV (0.6% of their mean size), and by at most 0.03."], "outcome": "The top is a saddle that was converged on DFT's forces, with a negative curvature along its mode. DFT relaxations from its two sides gave the structures before and after it. Those could stop at 0.05 eV/Å, so either may be a shelf and no true minimum.", "top_above_the_reactants_eV": {"rev-vdW-DF2": 0.81, "r²SCAN+rVV10": 0.91, "optB88-vdW": 0.73, "RPBE": 1.08, "range": "0.35 eV, 40% of their mean size (0.18 eV without RPBE)"}, "top_above_the_free_molecule_eV": {"rev-vdW-DF2": -2.28, "r²SCAN+rVV10": -2.42, "optB88-vdW": -2.4, "RPBE": -0.62, "range": "1.80 eV, 93% of their mean size (0.14 eV without RPBE)", "signs": "agree"}, "reaction_energy_eV": {"rev-vdW-DF2": -0.19, "r²SCAN+rVV10": -0.13, "optB88-vdW": -0.28, "RPBE": -0.06, "range": "0.22 eV, 133% of their mean size (0.15 eV without RPBE)", "signs": "agree"}, "rates": {"about": "By transition-state theory, at kT/h over the highest in free energy of the top and the two sides, with no tunnelling, diffusion or count of equivalent paths. Where two fragments meet, a constant is per site, and is to be multiplied by both coverages. The adsorbate's atoms vibrate harmonically on a rigid slab, with imaginary modes and those under 50 cm⁻¹ raised to that, which understates the entropy of what is loosely bound.", "°C": [200, 300, 400], "forward": {"rev-vdW-DF2_zero_point_change_to_the_top_eV": -0.08, "rev-vdW-DF2_prefactor_over_the_top_at_300_°C_per_s": "6.8e+11", "log10_rate_constant_per_s": {"rev-vdW-DF2": [4.0, 5.4, 6.4], "r²SCAN+rVV10": [3.0, 4.6, 5.7], "optB88-vdW": [4.9, 6.2, 7.0], "RPBE": [1.2, 3.1, 4.4], "range": [3.7, 3.1, 2.6], "range_without_RPBE": [1.9, 1.6, 1.3]}}, "backward": {"rev-vdW-DF2_zero_point_change_to_the_top_eV": 0.01, "rev-vdW-DF2_prefactor_over_the_top_at_300_°C_per_s": "1.4e+12", "log10_rate_constant_per_s": {"rev-vdW-DF2": [1.4, 3.3, 4.6], "r²SCAN+rVV10": [1.0, 2.9, 4.3], "optB88-vdW": [1.4, 3.3, 4.6], "RPBE": [0.0, 2.1, 3.6], "range": [1.4, 1.2, 1.0], "range_without_RPBE": [0.4, 0.4, 0.3]}}, "from_the_gas": {"about": "Of an ideal gas that is trapped at every collision, and then either leaves or takes this step, on 15 sites a nm².", "collisions_per_site_and_s_at_10_Pa": [8800.0, 8000.0, 7400.0], "log10_chance_per_collision": {"rev-vdW-DF2": [0.0, 0.0, 0.0], "r²SCAN+rVV10": [0.0, 0.0, 0.0], "optB88-vdW": [0.0, 0.0, 0.0], "RPBE": [-0.4, -1.4, -2.1], "range": [0.4, 1.4, 2.1], "range_without_RPBE": [0.0, 0.0, 0.0]}}}, "in_rev-vdW-DF2": {"apart": {"CH3NC(CH3)NCH2*": "C to 1 Al and 1 Sc; N to 1 Al and 1 Sc; N to 1 Al", "CH2N*": "C to 1 Sc; N to 2 Al and 1 Sc", "CH3CNCH3*": "C to 1 Al and 1 Sc; N to 1 Al and 1 Sc"}, "along_the_path": {"before": {"eV_against_the_top_on_the_structures_mesh": -0.41, "parting_N4–C5_Å": 1.51, "bonded": "C to 1 Al and 1 Sc (×2); N to 1 Al and 1 Sc (×2)"}, "top": {"eV_against_the_top_on_the_structures_mesh": 0.0, "parting_N4–C5_Å": 1.89, "bonded": "C to 1 Al; N to 1 Al and 1 Sc (×2); C to 1 Al and 1 Sc"}, "after": {"eV_against_the_top_on_the_structures_mesh": -0.81, "parting_N4–C5_Å": 2.89, "bonded": "C to 1 Al; N to 2 Al and 1 Sc; C to 1 Al and 1 Sc; N to 1 Al and 1 Sc"}}, "at_the_top": {"bonds_to_the_slab_Å": {"C1–Al(s)": [2.1], "N4–Al(s)": [1.89], "N4–Sc(s)": [2.08], "C5–Al(s)": [2.07], "C5–Sc(s)": [2.41], "N10–Al(s)": [1.99], "N10–Sc(s)": [2.27]}, "own_bonds_Å": {"C1–N4": 1.45, "C5–C6": 1.51, "C5–N10": 1.42, "N10–C11": 1.48}, "bader_charge_e": -2.82, "bader_charges_e": {"C1": -0.23, "N4": -1.41, "C5": -0.16, "C6": 0.04, "N10": -1.39, "C11": 0.3}, "work_function_eV": {"clean": 4.43, "with_it": 3.89}, "d_band_centre_of_the_bonded_atoms_when_clean_eV": 1.95, "largest_move_of_a_slab_atom_Å": 0.37, "wavenumbers_cm-1": "347i 116 132 166 177 195 226 263 285 293 334 387 403 481 526 599 658 816 889 978 1005 1071 1078 1086 1119 1136 1168 1342 1392 1413 1418 1425 1431 1444 2890 2910 2917 2955 2968 2982 2999 3008", "structure_Å": "C1 0.00 0.00 1.98; H2 -0.55 0.63 2.69; H3 0.42 -0.87 2.50; N4 0.95 0.71 1.15; C5 2.79 0.95 1.55; C6 2.67 1.65 2.88; H7 2.13 2.60 2.77; H8 2.13 1.04 3.62; H9 3.68 1.86 3.27; N10 3.49 -0.29 1.52; C11 3.58 -1.09 2.75; H12 2.58 -1.32 3.17; H13 4.07 -2.05 2.52; H14 4.17 -0.57 3.52; Al(s) -1.10 -0.70 0.33; Sc(s) 1.97 -0.56 -0.14; Al(s) 0.42 2.08 -0.02; Al(s) 3.38 2.11 -0.07; Al(s) 4.86 -0.55 0.10"}}, "notes": ["No barrier was sought between the gas and its adsorbed state."], "run_times": ["a search for a fragment's poses with the learned potential PET-MAD (78 atoms): 752 s on 16 vCPUs (AMD EPYC).", "a search for a step's saddles with the learned potential PET-MAD (78 atoms): 1,717 s on 16 vCPUs (Intel Xeon).", "rev-vdW-DF2 search for a saddle and its ends in our DFT code, with the learned potential PET-MAD choosing the steps, 2 runs (78 atoms): 331 to 472 s each on 16 vCPUs (AMD EPYC).", "rev-vdW-DF2 relaxation of a slab in our DFT code (64 atoms): 17 s on 16 vCPUs (AMD EPYC).", "rev-vdW-DF2 single point on a slab in our DFT code, with a search for lower electronic states, 3 runs (64 to 78 atoms): 14 to 235 s each on 16 vCPUs (AMD EPYC).", "r²SCAN+rVV10 single point on a slab in our DFT code, with a search for lower electronic states, 2 runs (64 to 78 atoms): 59 to 122 s each on 16 vCPUs (AMD EPYC).", "optB88-vdW single point on a slab in our DFT code, with a search for lower electronic states, 2 runs (64 to 78 atoms): 23 to 48 s each on 16 vCPUs (AMD EPYC, Intel Xeon).", "RPBE single point on a slab in our DFT code, with a search for lower electronic states, 2 runs (64 to 78 atoms): 12 to 36 s each on 16 vCPUs (AMD EPYC, Intel Xeon).", "searches for saddles and their ends with a learned potential, and not DFT (78 atoms): 16 s on one shared H100.", "rev-vdW-DF2 force constants of an adsorbate by finite differences in our DFT code, 3 runs (78 atoms): 239 to 354 s each on 16 vCPUs (AMD EPYC, Intel Xeon)."]}